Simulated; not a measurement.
{"formula": "Mn2C", "space_group": "Pbcn", "property": "Bader charges", "method": {"name": "r²SCAN, with Bader's analysis of the density", "program": "our DFT code", "known_error": "In our tests on over 100 crystals, our DFT code's and VASP's mean charges of an element differed by 0.01 e in the median, and by about 0.3 e at most, in perchlorates, where our DFT code's match a calculation with all the electrons."}, "notes": ["A Bader charge is not an oxidation state: in a salt it's usually smaller, and in an alloy it also counts how the atoms share the space.", "Our own script averages the atoms' charges, and gives any maximum of the density on a bond between two like atoms of a non-metal or metalloid to those atoms.", "Electrons between the atoms, as in an electride, count as an atom's unless the density has a maximum there.", "The remaining notes are on the crystal's structure and ground state.", "r²SCAN can give a metal moments that are too large, or that the real one lacks, and can choose the wrong order."], "caution": "The crystal's structure or ground state is in some doubt; see the notes after the results.", "values": {"mean_charges_e": {"Mn": 0.77, "C": -1.53}, "mean_basin_volumes_Å3": {"Mn": 10.7, "C": 10.1}}, "structure": {"cell": {"a": 4.498, "b": 5.619, "c": 4.98}, "sites": [["Mn", "8d", 0.2608, 0.121, 0.0841], ["C", "4c", 0, 0.3633, 0.25]], "relaxed_in": "r²SCAN", "starting_structure": "a calculated one from the Open Quantum Materials Database"}, "ground_state": {"method": "r²SCAN", "program": "our DFT code", "energy_above_hull_meV_per_atom": 25, "magnetic_order": "ferromagnetic"}, "notes_on_the_results": {"notes": ["The remaining notes are on the crystal's structure and ground state.", "The crystal lies 25 meV per atom above another structure of this formula, one built by analogy with a form of Fe₂C, in space group Pnnm."]}, "run_times": {"this_property": ["Our DFT code, r²SCAN single point with Bader charges (12 atoms, 672 k-points, spin-polarised): 34 s on 16 vCPUs (AMD EPYC)."]}}